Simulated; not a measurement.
{"formula": "BiTeI", "space_group": "P3m1", "property": "relaxed structure and ground state", "method": {"name": "PBE0", "program": "dft", "in_general": "The crystal is relaxed with density functional theory in a plane-wave PAW code, using PBE0, a hybrid functional with a quarter of exact exchange, with spin. DFT starts from a learned potential's guess (PET-MAD or PET-OMat) where that lies near the starting structure, and from the starting structure too where the guess goes far. A few collinear magnetic orders are tried wherever a moment survives, and the relaxation keeps the starting symmetry unless such an order lowers it. All this is at 0 K, for perfectly ordered crystals, without zero-point energy, spin–orbit coupling, a Hubbard U or long-range dispersion forces. Here r²SCAN relaxes each crystal first and searches its magnetic orders. PBE0 then relaxes it again on a coarser k-mesh, and its energy is corrected to the usual mesh by the change that r²SCAN shows between the two. In HSE06, where we tested it, that leaves an error of about 2 meV per atom in an insulator, and up to 20 in a metal. Where both functionals give a crystal no moments and a gap of over 0.15 eV, and r²SCAN shows that the coarser mesh displaces its structure, that is corrected in the same way.", "caveats": ["Spin–orbit coupling, which is left out, may narrow this gap. In our tests on 266 insulators with bismuth, pooled over methods from PBE and r²SCAN to hybrids and G₀W₀, it took 0.45 eV off the gap in the median, and up to 1.7.", "It is sometimes given in P3, a subgroup of this structure's P3m1."]}, "structure": {"cell": {"a": 4.382, "c": 7.419}, "sites": [["Bi", "1a", 0, 0, 0], ["Te", "1b", "1/3", "2/3", 0.2258], ["I", "1c", "2/3", "1/3", 0.7205]], "relaxed_in": "PBE0", "starting_structure": "a calculated one from the Materials Project", "before_relaxation": {"space_group": "P3m1", "cell": {"a": 4.396, "c": 7.223}, "sites": [["Bi", "1a", 0, 0, 0], ["Te", "1b", "1/3", "2/3", 0.2345], ["I", "1c", "2/3", "1/3", 0.7102]]}}, "values": {"volume_Å3_per_atom": 41.13, "density_g_per_cm3": 6.24, "formation_energy_eV_per_atom": -0.41, "band_gap_eV": 2.4, "least_direct_gap_eV": 2.56, "magnetic_order": "none"}, "notes_on_the_results": {"notes": ["Relaxed BiTeI: space group P3m1, 3 atoms in the primitive cell, 41.13 Å³ per atom, 6.24 g/cm³", "Neighbours: Bi has 3 Te at 3.03 Å and 3 I at 3.27 Å [BiTe₃I₃ octahedron, angles 84 to 92°]. Te has 3 Bi at 3.03 Å. I has 3 Bi at 3.27 Å.", "The strongest bonds, judged by their lengths, form layers, and the shortest contact between those is Te–I at 4.46 Å.", "Formation energy: −0.410 eV per atom, from rhombohedral Bi (space group R-3m), trigonal Te (space group P3_121) and solid I₂ (space group Cmce).", "Magnetism: no moments.", "r²SCAN had relaxed the crystal to 40.57 Å³ per atom.", "Band gap (PBE0): 2.40 eV, indirect, from a point near k = (0.06, 0.06, 0.5) to A. At their nearest, the two edges' k-points lie 0.17 Å⁻¹ apart. The least direct gap is 2.56 eV, at A. Spin–orbit coupling, which is left out, may narrow this gap. In our tests on 266 insulators with bismuth, pooled over methods from PBE and r²SCAN to hybrids and G₀W₀, it took 0.45 eV off the gap in the median, and up to 1.7. On this structure r²SCAN's gap is 1.60 eV, and its least direct gap is 1.74 eV. Here k is in the reciprocal axes of the conventional cell."]}, "run_times": {"this_calculation": ["r²SCAN single point, 3 runs (3 atoms): from 7 s (75 k-points) to 24 s (108 k-points, spin-polarised) on 4 vCPUs (Intel Xeon), summing to 53 s.", "r²SCAN relaxation, 2 runs (3 atoms): 25 s (375 k-points, 3 steps) and 28 s (108 k-points, 8 steps) on 4 vCPUs (Intel Xeon).", "PBE0 relaxation (3 atoms, 75 k-points, 8 steps): 3.6 min on 16 vCPUs (Intel Xeon).", "r²SCAN single point with band energies, 3 runs (3 atoms, 81 k-points): from 4 s (bands at 11 k-points) to 16 s (bands at 70 k-points) on 4 vCPUs (Intel Xeon), summing to 27 s.", "PBE0 single point with band energies (3 atoms, 81 k-points, bands at 3 k-points): 90 s on 16 vCPUs (Intel Xeon).", "Together these used 90 vCPU-minutes."]}}